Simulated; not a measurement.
{"formula": "Pd6AgAu", "space_group": "C2/m", "property": "Mössbauer parameters", "of": {"nucleus": "197Au"}, "method": {"name": "r²SCAN", "program": "dft", "known_error": "Those of linear gold(I) were 11 to 38% too small, and those of square-planar gold(III) up to 1.9 mm/s off, most of all where the measured one is near zero. These runs use the DFT code's usual PAW data, as the ground state did."}, "notes": ["The hyperfine field rests on the calculated magnetic order, leaves out its orbital and dipolar parts, which can be as large, and isn't given as a value. It has hardly been tested at this nucleus, and may be several times off.", "Spin–orbit coupling is left out, which can move the gradients at and beside Au. In our tests it moved some heavy elements' by next to nothing, and Bi's in Bi₂Se₃ by over half.", "The gradients are those of the magnetic state, whose order, uneven filling of the orbitals or slight distortion can give a site a gradient or an asymmetry that the structure's symmetry forbids."], "caution": "The crystal's structure or ground state is in some doubt; see the notes after the results.", "structure": {"cell": {"a": 8.871, "b": 3.957, "c": 7.899, "beta": 116.45}, "sites": [["Pd", "4i", 0.2499, 0, 0.3743], ["Pd", "4i", 0.2503, 0, 0.8758], ["Pd", "4i", 0.4997, 0, 0.2492], ["Ag", "2a", 0, 0, 0], ["Au", "2c", 0, 0, 0.5]], "relaxed_in": "r²SCAN", "starting_structure": "a calculated one from the Alexandria database"}, "values": {"sites": {"Au": {"isomer_shift_mm_per_s": null, "quadrupole_splitting_mm_per_s": 0.19, "Vzz_1e21_V_per_m2": 1.7, "asymmetry": 0.48, "Vzz_axis": "at 45° to its shortest bond (to Pd)", "contact_hyperfine_field_T": null}}}, "ground_state": {"method": "r²SCAN", "program": "dft", "energy_above_hull_meV_per_atom": 11, "magnetic_order": "ferromagnetic", "kind_of_order_is_decided_in_this_method": false}, "notes_on_the_results": {"notes": ["The parameters are for atoms at rest. Velocities are for the γ ray of 77.3 keV. The splitting has the sign of eQVzz, for the ground level's tabulated quadrupole moment Q of +547 mb (Stone, IAEA, INDC(NDS)-0833, 2021).", "At Au the isomer shift comes out as +1.21 mm/s.", "At Au, a coarser mesh of k-points changes the quadrupole splitting by 0.01 mm/s.", "At Au the calculation gives a contact hyperfine field of −15.2 T, counted as positive along the crystal's net spin moment.", "By Löwdin's projections in the DFT code, Au's d orbitals hold 9.71 electrons, and dxy + dx²−y² − (dxz + dyz)/2 − dz² is +0.01, with z along the axis of Vzz. These counts move charge from anions to cations, so they compare only between sites with like neighbours, and to about 0.03 electron. A positive imbalance makes Vzz more positive, but uneven p orbitals, which aren't counted, often outweigh it.", "The isomer shift is against a source in Pt, from the density at the nucleus by a straight line that is fitted to the measured shifts of 12 sites. It misses those by nearly a fifth of their range, so the shift isn't given as a value.", "The remaining notes are on the crystal's structure and ground state.", "The magnetic order is undecided, since the lowest states are too close to rank with confidence. DFT often gives a metal weak moments that the real one lacks, so this one's may not be real."]}, "run_times": {"this_property": ["r²SCAN single point with electric field gradients (8 atoms, 3,630 k-points, spin-polarised): 3.9 min on 16 vCPUs (Intel Xeon).", "r²SCAN single point with electric field gradients on a coarser k-mesh as a check (8 atoms, 1,512 k-points, spin-polarised): 64 s on 16 vCPUs (Intel Xeon).", "r²SCAN single point (8 atoms, 800 k-points, spin-polarised): 1.7 min on 16 vCPUs (Intel Xeon).", "Together these used 1.8 vCPU-hours."]}}